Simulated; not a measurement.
{"formula": "Ag8SeF6", "space_group": "R-3", "property": "elastic stiffness", "method": {"name": "r²SCAN, from the stresses under strains of about 2% with the atoms relaxed, at 0 K", "program": "dft", "known_error": "In our tests of r²SCAN on semiconductors and insulators without moments, the bulk modulus was typically 6% from the measured one (167 crystals), and the shear modulus 4%, mostly too high (57). The strained cells have tetrahedra with Blöchl's correction."}, "notes": ["The constants are the independent ones, in Voigt's notation, with x along a and y in the plane of a and b.", "The remaining notes are on the crystal's structure and ground state.", "r²SCAN puts Cu's and Ag's filled d levels too high, so such a compound's gap is typically 1 to 2 eV too narrow, and can close."], "caution": "Some of these results are doubtful; see the notes after them.", "structure": {"cell": {"a": 9.432, "c": 9.549}, "sites": [["Ag", "6c", 0, 0, 0.3421], ["Ag", "18f", 0.0204, 0.2363, 0.1466], ["Se", "3a", 0, 0, 0], ["F", "18f", 0.0307, 0.2533, 0.6189]], "relaxed_in": "r²SCAN", "starting_structure": "a calculated one from the Alexandria database"}, "values": {"bulk_modulus_GPa": null, "shear_modulus_GPa": null, "young_modulus_GPa": null, "poisson_ratio": null, "elastically_stable": false, "elastic_constants_GPa": {"C11": 76.9, "C12": 70.1, "C13": 64.3, "C33": 67.4, "C44": 1.5, "C14": -1.0, "C15": -4.9}, "density_g_per_cm3": 7.15}, "ground_state": {"method": "r²SCAN", "program": "dft", "energy_above_hull_meV_per_atom": 20, "magnetic_order": "none"}, "notes_on_the_results": {"notes": ["The crystal is mechanically unstable, and has no moduli: a strain in the proportions ε₁ = 0.1, ε₂ = −0.1, ε₄ = 1, ε₆ = −0.8 lowers its energy.", "A strain moves atoms by up to 0.12 Å, so a constant may depend on the strain's size. In one such metal, a shear constant was two fifths lower at a third of the strain, and in another it hardly changed."]}, "run_times": {"this_property": ["r²SCAN relaxation in a fixed cell for the elastic constants, 5 runs (15 atoms, 11×11×11 k-mesh): from 42 s (2 steps) to 3.0 min (7 steps) on 16 vCPUs (Intel Xeon), summing to 11 min.", "r²SCAN single point for the elastic constants (15 atoms, 11×11×11 k-mesh): 48 s on 16 vCPUs (Intel Xeon).", "Together these used 3.1 vCPU-hours."]}}